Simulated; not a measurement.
{"series": "Guests making the same hops into vacancies of amorphous Ni₆₀Nb₄₀, in which only the guest changes", "guest": "Ti", "host": "amorphous Ni₆₀Nb₄₀", "what": "One Ti atom on a site of Nb or Ni, hopping into a vacancy of that site's element beside it. A real glass needn't diffuse by vacancies, which can close up, above all when it's warm.", "method": "Plane-wave PAW DFT in our DFT code, in neutral cells at the host's own lattice, with a Gaussian smearing of 0.1 eV and no vibrational terms. r²SCAN relaxed the atoms to about 0.025 eV/Å, and ran climbing-image elastic bands to 0.06, at the one k-point (¼, ¼, ¼) and without the program's default test that a top has only one unstable direction. Its energies are single points with a search for lower electronic states, on a shifted 2×2×2 mesh, with a smooth cutoff centred on 510 eV, and are extrapolated to no smearing. PBEsol and RPBE have the same structures, scaled to the host's volume in that functional, with no relaxation or search of their own, so a very low barrier can come out negative. They start from r²SCAN's state, or for a foreign guest from V to Ni afresh, with a moment on it.", "search": "The learned potential PET-MAD-S 1.6 tried 96 random vacancies, each with up to three of its nearest like atoms. 64 stayed open at both ends of a hop with a barrier, and each took its easiest such hop. r²SCAN ran 12 of them for the host's own atom, and these are among those that it confirmed. So they aren't a fair sample of all its sites, and probably favour that atom over a guest. A guest starts from that atom's band. The potential also relaxed three bowed paths for it, and r²SCAN ran the lowest that went another way, if that was about as low. Other neighbours' hops, and the vacancy's way back round the guest, weren't tried.", "definitions": "The substitution energy is that of exchanging a host atom for the guest, with both elements as reservoirs. It and the binding count from any lower state to which the host relaxed once its atom was put back (host_settled_by_eV). A vacancy's formation energy is against its own element too. The binding is positive where the guest makes the vacancy cheaper to form. The barrier is the path's top over its start. The activation over the host's own atom is the guest's barrier, less that atom's on the same hop and less the binding. An element's reference is its crystal, relaxed in each functional: hexagonal close-packed Ti; body-centred cubic Nb; face-centred cubic Ni (μB an atom: 0.7 in r²SCAN, 0.6 in PBEsol, 0.7 in RPBE). A rate is (kT/h) exp(−barrier/kT), with that prefactor assumed, for a guest that is already at the start. It ignores the hop back, and so is no rate of diffusion. Neighbours lie within 0.45 Å of the sum of the two covalent radii. Charges and volumes are Bader's, and are null where the program warned of unstable basins at or beside the guest, and for Be, whose charges proved erratic. Moments are Hirshfeld's, and in a host that is otherwise no magnet a small one on the cell alone may be an artefact. atoms_near lists those within 3.6 Å of the guest, by their x, y and z from it in Å. band is at the one k-point, and gives each image's distance of the guest from its start in Å, and its energy in eV. Of the other bands, an unfinished one was usually stopped as too high, so its top is no saddle, and one to no well ends under 0.05 eV below its top. band's_warnings are the program's own codes. estimated_change_at_a_relaxed_volume_eV comes from the pressures and the bulk modulus, and isn't included in any value.", "lab_check": "This missed its check. In 14 cases in glasses of metals alone, changes between guests in the main method's mean activation over the host's own atom were set against those in measured activation energies of diffusion (Hahn et al., 1987; Dörner and Mehrer, 1991; Sharma et al., 1994; Faupel et al., 2003). They were off by a mean of 0.28 eV, or 99% of their measured size, and 3 of the 6 over 0.3 eV had the right sign. No barrier, binding, substitution energy or vacancy's energy was checked by itself.", "known_errors": "Sites differ, and one guest's barriers in one host scatter by a median 60% of their mean. A missed path leaves a barrier too high. Twice as many bowed paths from another seed moved 48 barriers by a mean of 0.000 eV (0.0% of their mean size). Going from the one k-point to the mesh moved 1309 barriers of voids and vacancies by a mean of 0.05 eV (5% of their mean size), and a 3×3×3 mesh then moved 16 voids' barriers by a mean of 0.02 eV (1% of their mean size). VASP's r²SCAN, on the same structures, differed from 23 barriers by a mean of 0.005 eV (0.5% of their mean size). The test of a top's order left 13 voids' barriers unchanged, 12 of them in metallic glasses. Three more, in trial cells of nitrides, gave no comparison, as the repeat found a lower start. No larger cell was tried.", "the_host": {"cells": "3 periodic cells with no surface, chosen from four or five for a low energy and no strong Bragg peak, though so small a cell can be partly ordered or demixed. Learned potentials quenched them from the melt (NEP89, under 1 GPa, at about 1, 2 and 6 K/ps). The learned PET-MAD-S 1.6 annealed each briefly and kept whichever of 580 or more local disturbances, swaps of unlike atoms among them, lowered it, and r²SCAN relaxed it to about zero stress. Such a glass can still settle further, and a deposited film can be more porous, less pure or crystalline.", "atoms_in_a_cell": {"Nb": 40, "Ni": 60}, "in_r²SCAN_without_spin": {"density_g_cm3": 8.9, "one_cell's_rough_bulk_modulus_GPa": 210, "states_at_the_Fermi_level_per_eV_and_atom": 0.9, "mean_Bader_charges_e": {"Nb": 0.94, "Ni": -0.62}}}, "over_the_hops": {"on_Nb_sites": {"substitution_energy_eV": {"count": 2, "mean": {"r²SCAN": -0.37, "PBEsol": -0.37, "RPBE": -0.35}, "r²SCAN's_range": [-0.48, -0.26], "r²SCAN's_standard_error": 0.11, "methods'_agreement_beyond_0.05_eV": {"on_each_member's_sign": {"agree": 2, "disagree": 0}, "on_each_pair's_order": {"agree": 1, "disagree": 0}}}, "binding_to_the_vacancy_eV": {"count": 2, "mean": {"r²SCAN": -0.01, "PBEsol": 0.0, "RPBE": 0.01}, "r²SCAN's_range": [-0.06, 0.04], "r²SCAN's_standard_error": 0.05, "methods'_agreement_beyond_0.05_eV": {"on_each_member's_sign": {"agree": 0, "disagree": 0, "too_close_to_tell": 2}, "on_each_pair's_order": {"agree": 1, "disagree": 0}}}, "barrier_eV": {"count": 2, "mean": {"r²SCAN": 0.54, "PBEsol": 0.59, "RPBE": 0.58}, "r²SCAN's_range": [0.49, 0.58], "r²SCAN's_standard_error": 0.04, "methods'_agreement_beyond_0.05_eV": {"on_each_member's_sign": {"agree": 2, "disagree": 0}, "on_each_pair's_order": {"agree": 1, "disagree": 0}}}, "activation_over_the_host's_own_atom_eV": {"count": 2, "mean": {"r²SCAN": -0.25, "PBEsol": -0.27, "RPBE": -0.27}, "r²SCAN's_range": [-0.29, -0.21], "r²SCAN's_standard_error": 0.04, "methods'_agreement_beyond_0.05_eV": {"on_each_member's_sign": {"agree": 2, "disagree": 0}, "on_each_pair's_order": {"agree": 1, "disagree": 0}}}}, "on_Ni_sites": {"substitution_energy_eV": {"count": 2, "mean": {"r²SCAN": 0.49, "PBEsol": 0.52, "RPBE": 0.51}, "r²SCAN's_range": [0.43, 0.54], "r²SCAN's_standard_error": 0.05, "methods'_agreement_beyond_0.05_eV": {"on_each_member's_sign": {"agree": 2, "disagree": 0}, "on_each_pair's_order": {"agree": 1, "disagree": 0}}}, "binding_to_the_vacancy_eV": null, "barrier_eV": null, "activation_over_the_host's_own_atom_eV": null}}, "hops": [{"hop": 1, "cell": 1, "between_sites_of": "Nb", "barrier_eV": {"r²SCAN": 0.58, "PBEsol": 0.63, "RPBE": 0.65}, "end_over_start_eV": {"r²SCAN": -0.53, "PBEsol": -0.47, "RPBE": -0.32}, "substitution_energy_eV": {"r²SCAN": -0.26, "PBEsol": -0.26, "RPBE": -0.24}, "binding_to_the_vacancy_eV": {"r²SCAN": 0.04, "PBEsol": 0.04, "RPBE": 0.05}, "activation_over_the_host's_own_atom_eV": {"r²SCAN": -0.29, "PBEsol": -0.3, "RPBE": -0.31}, "barrier_of_the_host's_own_atom_eV": {"r²SCAN": 0.83, "PBEsol": 0.89, "RPBE": 0.91}, "vacancy's_formation_energy_with_no_guest_eV": {"r²SCAN": 2.83, "PBEsol": 2.92, "RPBE": 2.54}, "log10_of_the_hop's_rate_per_s": {"100 °C": {"r²SCAN": 5.0, "PBEsol": 4.4, "RPBE": 4.1, "spread": 0.9}, "400 °C": {"r²SCAN": 8.8, "PBEsol": 8.4, "RPBE": 8.3, "spread": 0.5}}, "in_r²SCAN": {"with_no_vacancy": {"distance_from_the_site_Å": 0.1, "neighbours": {"Nb": {"count": 8, "shortest_Å": 2.84, "mean_Å": 3.0}, "Ni": {"count": 7, "shortest_Å": 2.66, "mean_Å": 2.87}}, "charge_e": 1.2, "volume_Å³": 11.3, "moment_μB": 0.3, "cell's_moment_μB": 0.8, "moment's_size_in_each_method_μB": {"r²SCAN": 0.3, "PBEsol": 0.0, "RPBE": 0.0}}, "at_the_start": {"neighbours": {"Nb": {"count": 7, "shortest_Å": 2.78, "mean_Å": 3.02}, "Ni": {"count": 8, "shortest_Å": 2.65, "mean_Å": 2.87}}, "charge_e": 1.24, "volume_Å³": 11.5, "moment_μB": 0.4, "cell's_moment_μB": 0.7, "moment's_size_in_each_method_μB": {"r²SCAN": 0.4, "PBEsol": 0.0, "RPBE": 0.0}, "atoms_near": "Ni 2.04 -0.64 1.56; Ni 1.34 -2.41 -0.06; Ni -1.94 1.60 -1.15; Nb 0.38 0.90 -2.60; Ni 2.17 1.65 -0.62; Ni -1.68 -0.63 -2.20; Nb -0.33 -2.14 1.84; Ni 0.45 -1.74 -2.21; Nb -2.95 -0.47 0.13; Nb 1.44 1.98 1.76; Ni 0.27 0.28 3.04; Nb -1.80 2.02 1.47; Nb -1.33 -2.77 -0.76; Ni -1.94 -0.30 2.57; Nb -0.22 3.27 -0.21"}, "at_the_top": {"neighbours": {"Nb": {"count": 6, "shortest_Å": 2.76, "mean_Å": 3.3}, "Ni": {"count": 4, "shortest_Å": 2.45, "mean_Å": 2.5}}, "charge_e": 1.27, "volume_Å³": 12.4, "moment_μB": 0.2, "cell's_moment_μB": 0.7, "atoms_near": "Ni 0.97 -0.70 2.13; Ni 1.24 2.12 -0.37; Ni 0.30 -2.46 0.42; Ni -0.61 -1.71 -1.82; Nb -0.87 1.07 -2.38; Nb 0.40 2.00 2.18; Nb -1.36 -1.96 2.30; Ni 1.61 -2.44 -1.60; Ni 2.69 -1.82 0.86; Ni -2.79 -0.58 -1.94; Ni 1.73 1.36 -2.69; Nb -1.33 3.23 0.18; Nb -2.26 -2.76 -0.32"}, "moving_most_across_the_top": "the guest", "at_the_end": {"neighbours": {"Nb": {"count": 4, "shortest_Å": 2.93, "mean_Å": 3.1}, "Ni": {"count": 10, "shortest_Å": 2.53, "mean_Å": 2.74}}, "charge_e": 1.35, "volume_Å³": 11.0, "moment_μB": 0.0}, "jump_Å": 2.7, "neighbours_left_behind": 9, "other_atoms_that_moved_over_1_Å": [], "band": [[0.0, 0.0], [0.1, 0.05], [0.2, 0.13], [0.5, 0.31], [1.1, 0.53], [1.7, 0.25], [2.3, -0.29], [2.5, -0.38], [2.6, -0.48], [2.7, -0.56]], "moved_with_spin": false, "rise_in_the_cell's_pressure_from_start_to_top_GPa": 0.3, "estimated_change_at_a_relaxed_volume_eV": {"barrier": 0.01}}}, {"hop": 2, "cell": 1, "between_sites_of": "Nb", "barrier_eV": {"r²SCAN": 0.49, "PBEsol": 0.55, "RPBE": 0.51}, "end_over_start_eV": {"r²SCAN": -0.12, "PBEsol": -0.06, "RPBE": -0.09}, "substitution_energy_eV": {"r²SCAN": -0.48, "PBEsol": -0.47, "RPBE": -0.45}, "binding_to_the_vacancy_eV": {"r²SCAN": -0.06, "PBEsol": -0.04, "RPBE": -0.03}, "activation_over_the_host's_own_atom_eV": {"r²SCAN": -0.21, "PBEsol": -0.25, "RPBE": -0.24}, "barrier_of_the_host's_own_atom_eV": {"r²SCAN": 0.77, "PBEsol": 0.83, "RPBE": 0.78}, "vacancy's_formation_energy_with_no_guest_eV": {"r²SCAN": 2.2, "PBEsol": 2.27, "RPBE": 2.02}, "log10_of_the_hop's_rate_per_s": {"100 °C": {"r²SCAN": 6.2, "PBEsol": 5.5, "RPBE": 6.0, "spread": 0.7}, "400 °C": {"r²SCAN": 9.5, "PBEsol": 9.0, "RPBE": 9.4, "spread": 0.5}}, "in_r²SCAN": {"with_no_vacancy": {"distance_from_the_site_Å": 0.1, "neighbours": {"Nb": {"count": 5, "shortest_Å": 2.73, "mean_Å": 3.04}, "Ni": {"count": 11, "shortest_Å": 2.42, "mean_Å": 2.79}}, "charge_e": 1.36, "volume_Å³": 10.2, "moment_μB": 0.0}, "at_the_start": {"neighbours": {"Nb": {"count": 4, "shortest_Å": 2.71, "mean_Å": 3.07}, "Ni": {"count": 11, "shortest_Å": 2.42, "mean_Å": 2.76}}, "charge_e": 1.37, "volume_Å³": 10.4, "moment_μB": 0.0, "atoms_near": "Ni 0.29 -1.96 -1.39; Ni 1.67 0.30 -1.78; Ni -0.84 -0.40 2.46; Ni 1.52 -0.23 2.17; Nb -2.65 0.14 0.53; Ni 2.17 -1.67 -0.06; Ni 1.03 2.60 0.02; Ni -1.52 -2.17 0.99; Ni -1.40 2.50 -0.14; Ni -2.05 -1.38 -1.46; Ni -0.40 -0.08 -2.89; Nb -0.42 2.14 2.10; Nb 3.00 0.68 0.40; Ni -2.23 1.13 -1.97; Nb 0.27 2.44 -2.39"}, "at_the_top": {"neighbours": {"Nb": {"count": 4, "shortest_Å": 3.01, "mean_Å": 3.25}, "Ni": {"count": 8, "shortest_Å": 2.34, "mean_Å": 2.66}}, "charge_e": 1.38, "volume_Å³": 11.1, "moment_μB": 0.0, "atoms_near": "Ni 2.03 -0.79 -0.86; Ni 0.04 -0.88 -2.17; Ni -1.10 0.47 2.06; Ni 1.29 1.02 1.86; Ni -2.05 -1.31 0.71; Ni 1.29 1.29 -2.31; Nb -2.79 1.13 -0.03; Ni -2.29 -0.32 -2.00; Nb 2.67 1.68 -0.21; Ni 0.68 -3.06 -0.75; Nb -0.62 2.98 1.44; Nb -1.67 -2.73 -1.32; Ni 3.25 -0.49 1.16; Ni -0.75 -3.26 1.29"}, "moving_most_across_the_top": "the guest", "at_the_end": {"neighbours": {"Nb": {"count": 5, "shortest_Å": 3.0, "mean_Å": 3.24}, "Ni": {"count": 9, "shortest_Å": 2.35, "mean_Å": 2.63}}, "charge_e": 1.39, "volume_Å³": 10.3, "moment_μB": 0.0}, "jump_Å": 2.54, "neighbours_left_behind": 9, "other_atoms_that_moved_over_1_Å": [], "band": [[0.0, 0.0], [0.1, 0.06], [0.7, 0.34], [1.2, 0.51], [1.8, 0.3], [2.2, -0.01], [2.5, -0.13]], "moved_with_spin": false, "rise_in_the_cell's_pressure_from_start_to_top_GPa": 0.55, "estimated_change_at_a_relaxed_volume_eV": {"barrier": 0.04}}}, {"hop": 3, "cell": 2, "between_sites_of": "Ni", "no_barrier": "From both sites the guest relaxed to within 1 Å of one place, so it makes no hop between them.", "no_binding": "The guest's places with and without the vacancy are 2.5 Å apart, so the difference between two sites would count as binding.", "doubts": ["At the start, the guest lies over 1 Å from its place in the hop of the host's own atom."], "substitution_energy_eV": {"r²SCAN": 0.43, "PBEsol": 0.48, "RPBE": 0.44}, "barrier_of_the_host's_own_atom_eV": {"r²SCAN": 0.36, "PBEsol": 0.36, "RPBE": 0.3}, "vacancy's_formation_energy_with_no_guest_eV": {"r²SCAN": 2.02, "PBEsol": 2.16, "RPBE": 1.91}, "in_r²SCAN": {"with_no_vacancy": {"distance_from_the_site_Å": 0.2, "neighbours": {"Nb": {"count": 6, "shortest_Å": 2.64, "mean_Å": 2.89}, "Ni": {"count": 6, "shortest_Å": 2.39, "mean_Å": 2.57}}, "charge_e": 1.03, "volume_Å³": 10.6, "moment_μB": 0.0}, "at_the_start": {"neighbours": {"Nb": {"count": 6, "shortest_Å": 2.86, "mean_Å": 2.97}, "Ni": {"count": 7, "shortest_Å": 2.36, "mean_Å": 2.52}}, "charge_e": 1.22, "volume_Å³": 9.9, "moment_μB": 0.0, "atoms_near": "Ni 2.21 0.33 0.76; Ni -1.58 1.80 -0.51; Ni 0.28 2.31 0.90; Ni -0.40 -1.75 -1.80; Ni -0.85 -2.38 0.52; Ni 0.70 -1.23 2.19; Ni 1.05 1.98 -1.34; Nb -2.71 -0.81 -0.44; Nb -1.84 0.41 2.17; Nb 1.75 -2.28 -0.05; Nb 2.03 -0.37 -2.07; Nb -0.72 0.78 -2.77; Nb 0.53 1.13 3.07"}}}, {"hop": 4, "cell": 3, "between_sites_of": "Ni", "no_barrier": "From both sites the guest relaxed to within 1 Å of one place, so it makes no hop between them.", "no_binding": "The guest's places with and without the vacancy are 2.5 Å apart, so the difference between two sites would count as binding.", "doubts": ["At the start, the guest lies over 1 Å from its place in the hop of the host's own atom."], "substitution_energy_eV": {"r²SCAN": 0.54, "PBEsol": 0.55, "RPBE": 0.58}, "barrier_of_the_host's_own_atom_eV": {"r²SCAN": 0.3, "PBEsol": 0.25, "RPBE": 0.17}, "vacancy's_formation_energy_with_no_guest_eV": {"r²SCAN": 1.45, "PBEsol": 1.59, "RPBE": 1.39}, "in_r²SCAN": {"with_no_vacancy": {"distance_from_the_site_Å": 0.4, "neighbours": {"Nb": {"count": 8, "shortest_Å": 2.6, "mean_Å": 2.98}, "Ni": {"count": 5, "shortest_Å": 2.4, "mean_Å": 2.61}}, "charge_e": 1.11, "volume_Å³": 10.6, "moment_μB": 0.0}, "at_the_start": {"neighbours": {"Nb": {"count": 4, "shortest_Å": 2.65, "mean_Å": 2.82}, "Ni": {"count": 7, "shortest_Å": 2.33, "mean_Å": 2.63}}, "charge_e": 1.15, "volume_Å³": 10.6, "moment_μB": 0.0, "cell's_moment_μB": 3.2, "atoms_near": "Ni -0.99 1.37 -1.61; Ni -0.70 -1.22 -1.94; Ni -2.41 -0.81 -0.11; Ni 0.84 -2.03 1.30; Ni -0.23 1.75 1.92; Nb 1.63 0.11 -2.08; Nb 2.03 0.45 1.65; Ni -2.23 1.52 0.69; Nb -1.08 -0.67 2.57; Nb -1.03 -2.94 -0.05; Ni 2.31 2.24 -0.20"}}}], "run_times": ["r²SCAN relaxations and elastic bands in our DFT code, for a hop into a vacancy, 4 runs (99 atoms): 28 to 43 s each on one H200.", "searches for lower electronic states, and single points in r²SCAN, PBEsol and RPBE, in our DFT code, 7 runs (99 to 100 atoms): 40 to 126 s each on one H200.", "a search for paths on the learned potential PET-MAD-S 1.6, 4 runs (99 atoms): 47 to 409 s each on 4 vCPUs (Intel Xeon).", "r²SCAN relaxations and elastic bands in our DFT code, for a hop into a vacancy, 4 runs (99 atoms): 17 to 28 s each on one H100.", "searches for lower electronic states, and single points in r²SCAN, PBEsol and RPBE, in our DFT code, 8 runs (99 to 100 atoms): 42 to 170 s each on one H100.", "r²SCAN relaxations in our DFT code, of a guest on the host's site, 4 runs (100 atoms): 107 to 797 s each on 8 vCPUs (AMD EPYC, Intel Xeon).", "r²SCAN relaxation of an element's crystal in our DFT code, 3 runs (1 to 2 atoms): 7 to 12 s each on 8 vCPUs (AMD EPYC).", "PBEsol relaxation of an element's crystal in our DFT code, 3 runs (1 to 2 atoms): 7 to 8 s each on 8 vCPUs (AMD EPYC).", "RPBE relaxation of an element's crystal in our DFT code, 3 runs (1 to 2 atoms): 6 to 8 s each on 8 vCPUs (AMD EPYC)."]}